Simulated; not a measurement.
{"formula": "SmPdIn", "space_group": "P-62m", "property": "phonon-limited electrical resistivity", "method": {"name": "Harmonic phonons and their coupling to the electrons by linear response in r²SCAN, without spin–orbit coupling, and then the Boltzmann equation, whose result our own script scales to the converged plasma energy", "program": "our DFT code", "known_error": "In our tests it gave 0.35 to 1.6 times the measured resistivities of 37 compounds, and typically 0.85 times, but no crystal in those tests has 4f moments."}, "notes": ["The mesh of phonons stands for a supercell 12 Å wide. The electrons' smearing of 0.4 eV, with which the phonons were calculated, can hide a weak charge-density wave. For the sums over the Fermi surface, the phonons and their coupling were interpolated onto a much denser mesh.", "The resistivity that is given without an axis is the inverse of the conductivity's mean over directions, the mean free path is a mean too, and the plasma energy a root mean square.", "In our tests on 20 superconductors, λ in r²SCAN was typically 1.5 times the value inferred from experiment.", "The remaining notes are on the crystal's structure and ground state.", "Sm is calculated as trivalent, with its 4f electrons held in the core, so their moment and levels are left out. Its PAW file is pslibrary's, regenerated with an added f projector that was set by agreement with VASP."], "caution": "Some of these results are doubtful; see the notes after them.", "values": {"resistivity_300K_microohm_cm": 69, "resistivity_by_axis_300K_microohm_cm": {"a": 100, "c": 42}, "resistivity_rise_300K_percent_per_K": 0.34, "resistivity_77K_microohm_cm": 14, "resistivity_of_8nm_wire_along_best_of_three_axes_300K_microohm_cm": 48, "current_weighted_mean_free_path_300K_nm": 3.7, "drude_lifetime_300K_fs": 5.7, "electronic_thermal_conductivity_by_wiedemann_franz_300K_W_per_m_K": 11, "plasma_energy_eV": 3.5, "plasma_energy_by_axis_eV": {"a": 2.9, "c": 4.5}, "root_mean_square_fermi_speed_1e6_m_per_s": 0.29, "states_of_both_spins_at_fermi_level_per_eV_per_atom": 1.29, "electron_phonon_coupling_lambda": 1.1, "transport_electron_phonon_coupling": 0.94, "phonon_energy_below_which_half_of_the_transport_coupling_lies_meV": 11, "phonon_energy_below_which_half_of_the_resistivity_at_77K_lies_meV": 10}, "structure": {"cell": {"a": 7.754, "c": 3.892}, "sites": [["Sm", "3f", 0.4101, 0, 0], ["Pd", "1a", 0, 0, 0], ["Pd", "2d", "1/3", "2/3", 0.5], ["In", "3g", 0.7443, 0, 0.5]], "relaxed_in": "r²SCAN", "starting_structure": "a calculated one from the Materials Project"}, "ground_state": {"method": "r²SCAN", "program": "our DFT code", "energy_above_hull_meV_per_atom": 0, "magnetic_order_without_4f_moments": "none"}, "notes_on_the_results": {"notes": ["The density of states is averaged over much less than 0.1 eV, and a mean over that range differs from it.", "In μΩ cm, the resistivity is 1207 times the transport coupling, λ_tr, over the square of the plasma energy in eV, times 0.98 for how fully 300 K excites the phonons, and times 0.77 for the rest: the current favours the states that scatter least, and the bands change within kT of the Fermi level. The rise with temperature and the value at 77 K are by Ziman's formula, which at 77 K lay 10 to 80% above the full Boltzmann equation in our tests.", "The wire is a square one along c, the best of three directions at right angles, whose walls scatter every electron diffusely. Wires in other directions may differ: in our two tests on cubic metals, they gave up to 7% more in NiAl, and about twice as much in ReO₃.", "The mean free path isn't scaled to the converged plasma energy, and its convergence with the mesh for the Fermi surface wasn't checked. With an eighth of the points on the mesh for the Fermi surface, the resistivity comes out 2% higher, and changes by up to 4% along single directions, and the wire's differs by 3%. The density of states on the mesh for the Fermi surface is 6% below the converged one, so λ is probably about as much too low. The figure that is given for the states at the Fermi level is the converged one, and not the mesh's. The phonons' own mesh wasn't refined. At q = (0, 0, 0.5) and q = (0.5, 0, 0.5) in the reciprocal axes of the cell that is given, where a distortion would double the primitive cell, the phonons are merely interpolated, so an instability there could be missed.", "The Fermi level lies on a narrow peak, where the density of states is 97% above its mean over about 0.2 eV either way. The smeared phonons don't feel that peak, and scattering would wash it out, so λ may be too high. Spin fluctuations are left out, and if they are strong here they would add to the resistivity. The 4f moments of Sm, which would scatter the carriers too, are left out.", "The remaining notes are on the crystal's structure and ground state.", "Learned potentials relaxed some other structures of this formula and put them higher, and DFT didn't calculate them, so one may still be lower."]}, "run_times": {"this_property": ["Our DFT code, r²SCAN single point, 2 runs (9 atoms): 11 s (54 k-points) and 57 s (637 k-points) on 4 vCPUs (Intel Xeon).", "Our DFT code, r²SCAN relaxation (9 atoms, 250 k-points, 6 steps): 78 s on 4 vCPUs (Intel Xeon).", "Our DFT code, r²SCAN relaxation (9 atoms, 637 k-points, 7 steps): 37 s on 16 vCPUs (Intel Xeon).", "Our DFT code, r²SCAN DFPT electron–phonon coupling with its ground state, Boltzmann resistivity and Eliashberg equations (9 atoms, 324 k-points, 12-point q-mesh, 6,144-point fine k- and q-mesh): 20 min on 60 vCPUs (Intel Xeon).", "Together these used 20 vCPU-hours."]}}